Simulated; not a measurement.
{"material": "amorphous W₅₈B₃₇Co₅", "nominal_atomic_percent": {"B": 37.0, "Co": 5.0, "W": 58.0}, "how_its_cells_were_made": "The learned potential PET-OMat-S 1.0 cooled 6 melts of about 100 atoms (starting temperature 4500 K) at 120 K/ps, with its pressure corrected to DFT's, to 45% of their starting temperature, and then to 300 K in a few ps. VASP, in r²SCAN at one k-point, with collinear spin from a ferromagnetic start, then relaxed each glass's atoms and volume at 0 K. So fast a quench leaves more disorder than a real glass has, and the composition may really crystallise or unmix.", "cell": "Number 1 of 6. One cell's values scatter about the glass's.", "atoms_in_the_cell": {"B": 37, "Co": 5, "W": 58}, "structure": {"method": "A learned potential's quench, relaxed in r²SCAN by VASP.", "cubic_cell_side_angstrom": 10.642, "positions_angstrom": {"B": [[2.32, 8.58, 5.33], [4.01, 9.08, 6.04], [1.35, 1.4, 4.49], [6.05, 7.16, 2.49], [3.7, 1.09, 9.82], [4.71, 3.11, 7.0], [2.46, 2.33, 2.03], [2.54, 1.02, 3.34], [6.76, 1.58, 3.64], [8.35, 8.99, 6.61], [5.35, 1.06, 4.68], [0.26, 0.34, 5.31], [5.93, 6.42, 6.68], [7.78, 0.08, 6.84], [7.46, 3.01, 9.66], [6.66, 0.26, 8.24], [9.47, 7.06, 1.69], [5.97, 8.82, 2.99], [4.77, 7.76, 0.01], [5.14, 1.13, 0.23], [8.86, 7.56, 0.06], [8.0, 4.27, 0.08], [1.58, 6.88, 5.97], [5.71, 6.47, 0.74], [7.48, 7.83, 5.57], [1.44, 5.75, 10.03], [2.35, 4.02, 9.83], [3.74, 9.15, 7.79], [2.17, 8.92, 0.7], [0.69, 9.27, 5.47], [1.07, 10.23, 0.7], [0.56, 5.65, 5.33], [8.82, 3.88, 4.38], [9.03, 5.3, 8.51], [0.24, 1.56, 8.61], [10.35, 7.86, 3.07], [9.28, 7.04, 9.03]], "Co": [[1.35, 8.49, 7.34], [7.66, 6.17, 9.8], [8.08, 6.83, 7.34], [5.93, 4.61, 10.4], [6.92, 3.62, 3.62]], "W": [[3.21, 0.24, 1.31], [2.74, 4.4, 3.2], [4.59, 2.35, 3.02], [5.62, 6.9, 8.93], [6.6, 2.44, 5.89], [5.57, 2.2, 8.9], [7.37, 0.55, 10.39], [6.78, 4.48, 7.76], [3.96, 8.16, 1.96], [8.55, 1.93, 7.96], [0.55, 2.16, 6.55], [2.79, 6.8, 4.04], [9.44, 4.43, 6.41], [5.33, 7.53, 4.65], [5.81, 0.08, 2.02], [3.57, 5.7, 0.42], [4.81, 0.53, 6.82], [0.4, 6.3, 7.88], [6.83, 8.47, 0.79], [3.64, 7.0, 6.85], [8.01, 7.78, 3.37], [8.41, 0.69, 2.24], [6.94, 10.07, 4.73], [10.09, 10.27, 7.27], [1.15, 4.06, 1.16], [5.12, 5.13, 2.6], [9.66, 9.22, 1.42], [2.79, 2.36, 8.12], [1.55, 1.83, 10.52], [1.52, 9.33, 3.18], [4.87, 4.76, 5.4], [0.44, 3.85, 8.75], [2.11, 10.24, 9.12], [5.02, 9.82, 9.66], [9.44, 2.57, 10.51], [10.0, 5.67, 3.39], [9.89, 5.51, 0.13], [3.95, 3.07, 0.41], [2.24, 0.01, 6.37], [10.02, 0.1, 9.96], [8.95, 1.69, 4.91], [8.07, 9.0, 9.04], [0.42, 1.2, 2.31], [9.58, 9.76, 4.15], [7.45, 5.58, 5.01], [6.66, 2.75, 1.22], [7.59, 5.64, 1.76], [2.22, 4.58, 6.24], [1.27, 7.01, 1.62], [9.91, 7.45, 5.59], [0.55, 3.47, 4.25], [4.05, 4.76, 8.46], [3.29, 2.25, 5.25], [6.09, 8.85, 7.1], [0.33, 8.19, 9.85], [4.09, 10.04, 4.03], [2.89, 7.63, 9.41], [9.16, 3.36, 2.3]]}}, "density": {"method": "The volume that VASP's r²SCAN gave after the learned potential's quench.", "known_error": "Against 31 measured amorphous metals it was 3% high on average, and its root-mean-square error in a change was 9%.", "g_per_cm3": 15.6}}